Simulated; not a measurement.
{"formula": "NaTlCl4", "space_group": "I4_1/a", "property": "band gap", "method": {"name": "HSE06, without phonons or spin–orbit coupling, but for the values that name the coupling", "program": "dft", "known_error": "In our tests on 150 semiconductors to which it gave 1 to 4 eV, HSE06 missed the measured gap by 0.3 eV on average, and was up to about 1 eV too narrow in ionic ones."}, "notes": ["The change that spin–orbit coupling makes to the gap is from HSE06 made self-consistent with it."], "caution": "The crystal's structure or ground state is in some doubt; see the notes after the results.", "values": {"band_gap_eV": 3.34, "gap_type": "direct", "valence_top_at": "Γ", "conduction_bottom_at": "Γ", "least_direct_gap_eV": 3.34, "band_gap_with_spin_orbit_eV": 3.33, "least_direct_gap_with_spin_orbit_eV": 3.33}, "structure": {"origin_choice": 2, "cell": {"a": 6.544, "c": 14.492}, "sites": [["Na", "4a", 0, 0.25, 0.125], ["Tl", "4b", 0, 0.25, 0.625], ["Cl", "16f", 0.1907, 0.0132, 0.2887]], "relaxed_in": "r²SCAN+rVV10", "starting_structure": "a calculated one from the Alexandria database"}, "ground_state": {"method": "r²SCAN+rVV10", "program": "dft", "energy_above_hull_meV_per_atom": 10, "band_gap_eV": 2.45, "band_gap_with_spin_orbit_eV": 2.45, "magnetic_order": "none"}, "notes_on_the_results": {"notes": ["The remaining notes are on the crystal's structure and ground state.", "Learned potentials relaxed some other structures of this formula and put them higher, and DFT didn't calculate them, so one may still be lower."]}, "run_times": {"this_property": ["HSE06 single point with band energies (12 atoms, 32 k-points, bands at 3 k-points): 23 s on 16 vCPUs (Intel Xeon).", "HSE06 single point (12 atoms, 16 k-points): 10 s on 16 vCPUs (Intel Xeon).", "HSE06+SOC single point (12 atoms, 16 k-points): 59 s on 16 vCPUs (Intel Xeon).", "Together these used 25 vCPU-minutes."]}}